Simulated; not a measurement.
{"formula": "Zr5Si3", "space_group": "P6_3/mcm", "property": "sound speeds, the Debye temperature, and rough estimates of the thermal conductivity", "method": {"name": "Christoffel's equation for sound, starting from the crystal as relaxed in PBEsol", "program": "dft", "run_in": "PBEsol", "by_quantity": ["Debye temperature, longitudinal speed of sound, transverse speed of sound: PBEsol, from the elastic constants"], "in_general": "The elastic constants, from strained cells in the ground state's own method, give the speeds and the Debye temperature. Cahill's model gives the conductivity of a glass, and Slack's formula a rough one for the crystal, with no scattering calculated and the anharmonicity guessed from Poisson's ratio. In our test on 51 measured crystals, with r²SCAN's elastic constants, Slack's was typically off by a factor of 2.6, either way. The ground state's own program gives the stresses. Our own scripts fit the elastic constants to them, and apply the published formulas."}, "values": {"longitudinal_sound_speed_of_a_polycrystal_in_km/s": 6.53, "shear_sound_speed_of_a_polycrystal_in_km/s": 3.84, "Debye_mean_of_the_sound_speeds_in_km/s": 4.25, "highest_sound_speed_in_any_direction_in_km/s": 6.76, "lowest_sound_speed_in_any_direction_in_km/s": 3.69, "acoustic_impedance_of_a_polycrystal_in_MRayl": 39.0, "Debye_temperature_from_the_elastic_constants_in_K": 476, "least_lattice_thermal_conductivity_at_300_K_by_Cahill's_model_in_W/(m_K)": 0.96, "lattice_thermal_conductivity_at_300_K_by_Slack's_formula_in_W/(m_K)": null}, "structure": {"cell": {"a": 7.933, "c": 5.51}, "sites": [["Zr", "4d", "1/3", "2/3", 0], ["Zr", "6g", 0.2531, 0, 0.25], ["Si", "6g", 0.6103, 0, 0.25]], "relaxed_in": "PBEsol", "starting_structure": "a measured one from the Crystallography Open Database"}, "notes_on_the_results": {"notes": ["Sound, from the elastic constants by the DFT code's PBEsol: in a polycrystal 6.53 km/s lengthwise and 3.84 in shear, from a bulk modulus of 137 GPa, a shear modulus of 88.1 GPa and a density of 5.98 g/cm³. Its acoustic impedance is 39.0 MRayl.", "The three waves' speeds in km/s are 6.76, 3.83 and 3.69 along a; 6.48, 3.69 and 3.69 along c. Over all directions they range from 3.69 to 6.76.", "Debye temperature: 476 K, from a mean speed of 4.25 km/s, which is over the single crystal's directions and weights the slowest waves most.", "Cahill's model gives 0.96 W/(m K) at 300 K for the conductivity that its lattice would have as a glass, which is roughly the least that it could have.", "In PBEsol it is a metal, whose electrons carry and scatter heat, so Slack's estimate is left out."]}, "run_times": {"this_calculation": ["PBEsol relaxation in a fixed cell for the elastic constants, 4 runs (16 atoms, 972 k-points): from 20 s to 62 s (both of those: 5 steps) on 16 vCPUs, summing to 3.1 min."]}}